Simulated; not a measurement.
{"formula": "Cs3KZn2Br8", "space_group": "P-3m1", "property": "relaxed structure and formation energy", "method": {"name": "r²SCAN+rVV10", "program": "dft"}, "notes": ["A learned potential took the relaxation's first steps, and DFT finished it. No distortion of lower symmetry was looked for, except any that an order of spins or orbitals brings, so the crystal may be unstable against one.", "The hull is built from a list of measured and predicted phases of these elements, in the same method. Most of those were relaxed by a learned potential and then loosely by DFT, which in a few left the potential's cell as it was.", "A label such as Cs1 counts that element's sites, in the structure's order.", "The formation energy is relative to bcc Cs, bcc K, hcp Zn and solid Br₂.", "Our list of phases has no other structure of this formula, so none was compared.", "The gap of a halide in r²SCAN+rVV10 is typically 25 to 35% too narrow, by our tests."], "values": {"formation_energy_eV_per_atom": -1.62, "energy_above_hull_meV_per_atom": 44, "cohesive_energy_eV_per_atom": 2.94, "band_gap_eV": 4.47, "gap_is_direct": true, "least_direct_gap_eV": 4.47, "density_g_per_cm3": 3.81, "volume_Å3_per_atom": 37.63, "magnetic_order": "none", "dimensions_of_bonding": 3, "is_polar": false, "nearest_neighbours_Å": {"Zn–Br": 2.33, "K–Br": 3.07, "Cs–Br": 3.45}, "neighbours": {"Cs1": "12 Br (6 at 3.77 and 6 at 4.51 Å) [distorted CsBr₁₂ icosahedron]", "Cs2": "10 Br (1 at 3.45, 3 at 3.91 and 6 at 3.98 Å)", "K": "6 Br at 3.07 Å [KBr₆ octahedron, angles 81 to 99°]", "Zn": "4 Br (1 at 2.33 and 3 at 2.42 Å) [ZnBr₄ tetrahedron, angles 104 to 115°]", "Br1": "1 Zn at 2.33 Å and 4 Cs (1 at 3.45 and 3 at 4.51 Å)", "Br2": "1 Zn at 2.42 Å, 1 K at 3.07 Å and 4 Cs (1 at 3.77, 1 at 3.91 and 2 at 3.98 Å)"}, "lowest_mixture_of_other_formulas": [{"formula": "Cs2ZnBr4", "space_group": "Pnma", "share_of_atoms": 0.5, "formation_energy_eV_per_atom": -1.683, "structure_is_from": "the Materials Project"}, {"formula": "CsKZnBr4", "space_group": "P2_1/m", "share_of_atoms": 0.5, "formation_energy_eV_per_atom": -1.645, "structure_is_from": "Alexandria"}], "energy_above_that_mixture_meV_per_atom": 44}, "structure": {"cell": {"a": 7.787, "c": 10.033}, "sites": [["Cs", "1a", 0, 0, 0], ["Cs", "2d", "1/3", "2/3", 0.3796], ["K", "1b", 0, 0, 0.5], ["Zn", "2d", "1/3", "2/3", 0.8034], ["Br", "2d", "1/3", "2/3", 0.036], ["Br", "6i", 0.1708, 0.8292, 0.7019]], "relaxed_in": "r²SCAN+rVV10", "before_relaxation": {"source": "a calculated one from the Alexandria database", "space_group": "P-3m1", "cell": {"a": 8.116, "c": 10.274}, "sites": [["Cs", "1a", 0, 0, 0], ["Cs", "2d", "1/3", "2/3", 0.3674], ["K", "1b", 0, 0, 0.5], ["Zn", "2d", "1/3", "2/3", 0.7936], ["Br", "2d", "1/3", "2/3", 0.0242], ["Br", "6i", 0.1734, 0.8266, 0.6978]]}}, "notes_on_the_results": {"notes": ["No moments survive from a start with parallel spins.", "The band gap is direct, at Γ."], "on_the_method": {"known_error": "On compounds with a large volume per atom in our tests, it missed measured formation enthalpies by 0.06 eV per atom and volumes by 1.7% on average. Its competing phases and elements may have used any of our builds. Put on one zero, their energies agreed within 0.13 meV per atom in nine of ten, but about one magnetic run in fifty ended in another state."}}, "run_times": {"relaxation_and_ground_state": ["The learned potential PET-MAD, first guess at the structure, which DFT may not use (14 atoms): 11 s on 4 vCPUs (Intel Xeon).", "r²SCAN+rVV10 single point (14 atoms, 18 k-points, spin-polarised): 18 s on 4 vCPUs (Intel Xeon).", "r²SCAN+rVV10 relaxation (14 atoms, 18 k-points, 6 steps): 25 s on 4 vCPUs (Intel Xeon).", "r²SCAN+rVV10 relaxation (14 atoms, 100 k-points, 2 steps): 9 s on 16 vCPUs (Intel Xeon).", "r²SCAN+rVV10 single point with band energies (14 atoms, 18 k-points, bands at 29 k-points): 12 s on 16 vCPUs (Intel Xeon).", "r²SCAN+rVV10 single point with band energies (14 atoms, 18 k-points, bands at 3 k-points): 9 s on 4 vCPUs (Intel Xeon).", "Together these used 9.8 vCPU-minutes."]}}